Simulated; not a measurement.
{"formula": "CsGdHgSe3", "space_group": "Cmcm", "property": "relaxed structure and ground state", "method": {"name": "LDA", "program": "dft", "in_general": "The crystal is relaxed with density functional theory in a plane-wave PAW code, using LDA, the local density approximation, with spin. DFT starts from a learned potential's guess (PET-MAD or PET-OMat) where that lies near the starting structure, and from the starting structure too where the guess goes far. A few collinear magnetic orders are tried wherever a moment survives, and the relaxation keeps the starting symmetry unless such an order lowers it. All this is at 0 K, for perfectly ordered crystals, without zero-point energy, spin–orbit coupling, a Hubbard U or long-range dispersion forces.", "caveats": ["Its PAW files were made for PBE, and in tests two programs' LDA formation energies typically differed by 0.01 eV per atom, and by 0.02 in oxides."]}, "structure": {"cell": {"a": 4.191, "b": 15.456, "c": 10.833}, "sites": [["Cs", "4c", 0, 0.2545, 0.25], ["Gd", "4a", 0, 0, 0], ["Hg", "4c", 0, 0.5441, 0.25], ["Se", "4c", 0, 0.9356, 0.25], ["Se", "8f", 0, 0.3756, 0.5422]], "relaxed_in": "LDA", "starting_structure": "a measured one from the Crystallography Open Database", "before_relaxation": {"space_group": "Cmcm", "cell": {"a": 4.276, "b": 15.877, "c": 11.114}, "sites": [["Cs", "4c", 0, 0.2566, 0.25], ["Gd", "4a", 0, 0, 0], ["Hg", "4c", 0, 0.546, 0.25], ["Se", "4c", 0, 0.9392, 0.25], ["Se", "8f", 0, 0.3772, 0.544]]}}, "values": {"volume_Å3_per_atom": 29.24, "density_g_per_cm3": 6.89, "formation_energy_eV_per_atom": -1.279, "band_gap_eV": 1.32, "least_direct_gap_eV": 1.33, "magnetic_order": "antiferromagnetic", "net_spin_moment_μB_per_formula_unit": 0.0, "largest_atomic_spin_moment_μB": 6.86}, "measured": ["Measured at 153 K: a = 4.276 Å, b = 15.877 Å and c = 11.114 Å (Mitchell et al., Inorganic Chemistry, 2003; COD 4313801). The relaxed volume is 7.0% smaller. In the measured cell, the relaxed fractional coordinates put every atom within 0.06 Å of its measured place."], "notes_on_the_results": {"notes": ["Relaxed CsGdHgSe₃: space group Cmcm, 12 atoms in the primitive cell, 29.24 Å³ per atom, 6.89 g/cm³", "Neighbours: Cs has 8 Se (2 at 3.50 and 6 at 3.68 Å). Gd has 6 Se (4 at 2.88 and 2 at 2.89 Å) [GdSe₆ octahedron, angles 85 to 95°]. Hg has 4 Se (2 at 2.57 and 2 at 2.68 Å) [HgSe₄ tetrahedron, angles 103 to 122°]. Se1 has 2 Hg at 2.68 Å, 2 Gd at 2.89 Å and 2 Cs at 3.50 Å. Se2 has 1 Hg at 2.57 Å, 2 Gd at 2.88 Å and 3 Cs at 3.68 Å. The shortest Gd–Hg distance is 3.49 Å and Cs–Hg 3.87 Å.", "Formation energy: −1.279 eV per atom, from bcc Cs (space group Im-3m), hcp Gd (space group P6_3/mmc, antiferromagnetic in LDA, unlike the real metal), solid Hg (space group R-3m) and trigonal Se (space group P3_121).", "Magnetism: antiferromagnetic, with no net moment. Spins are opposed in all of the Gd–Gd pairs at 4.19 Å and in all at 5.42 Å. The spins form alternating (112) layers, 3.2 Å apart. The moments within atomic spheres, whose radii are about 0.4 of each atom's shortest bond and so grow with it, are Gd ±6.86 μB.", "This is the lowest state found from nine collinear starts. On the structure relaxed from parallel spins, rougher runs with fewer k-points give the states these energies in meV per Gd, by the share of Gd–Gd pairs that are opposed: this order (all at 4.19 Å, all at 5.42 Å and half at 8.01 Å), −6.6; all at 4.19 Å, half at 5.42 Å and half at 8.01 Å, −6.0; all at 4.19 Å, none at 5.42 Å and half at 8.01 Å, −4.4; none at 4.19 Å, all at 5.42 Å and all at 8.01 Å, −2.3; parallel, 0. With the full k-points, and relaxed only where that promised a gain, this state lies 5.6 meV per Gd below parallel spins. Relaxing this order promised next to no gain, so its structure is the one to which the parallel start relaxed. The list leaves out further states, from −2.1 up.", "Band gap (LDA): 1.32 eV, indirect. The least direct gap is 1.33 eV. That is in the zone of the magnetic cell, which is twice as large as the crystal's primitive cell and folds its bands."]}, "run_times": {"this_calculation": ["LDA single point, 14 runs (spin-polarised): from 14 s (12 atoms, 24 k-points, light settings) to 58 s (12 atoms, 144 k-points) on 4 vCPUs (Intel Xeon), summing to 7.2 min.", "LDA single point (24 atoms, 72 k-points, spin-polarised): 37 s on 16 vCPUs (AMD EPYC).", "LDA relaxation (12 atoms, 48 k-points, spin-polarised, 7 steps): 40 s on 16 vCPUs (Intel Xeon).", "LDA single point (24 atoms, 60 k-points, spin-polarised): 15 min on 16 vCPUs (Intel Xeon).", "LDA single point with band energies, 2 runs (24 atoms, 72 k-points, spin-polarised): 32 s (bands at 20 k-points) and 77 s (bands at 68 k-points) on 16 vCPUs (AMD EPYC).", "Together these used 5.3 vCPU-hours."]}}